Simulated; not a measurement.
{"formula": "Ca2TiTaO6", "space_group": "P2_1/m", "property": "magnetic ground state among collinear orders", "method": {"name": "r²SCAN+U (U = 1.4 eV on Ti)", "program": "dft", "known_error": "On oxides and halides with a U in our tests, it told rightly whether a magnet has a net moment or is an antiferromagnet in 158 of 184, missed measured ordered moments by 0.3 μB on average, and gave an order to 10 of 11 that really have none. Its competing phases and elements may have used one too. Put on one zero, their energies agreed within 0.13 meV per atom in nine of ten, but about one magnetic run in fifty ended in another state."}, "notes": ["The moments are spins alone, and a site's is that within a sphere whose radius is about 0.4 of its atom's shortest bond.", "The values with spin–orbit coupling rest on a further run, with no atom moved and the spins started along c. All the others leave it out.", "A U can give moments to a compound with one d electron that really has none, as it does the metal SrVO₃, and VO₂, whose ions really pair."], "caution": "Some of these results are doubtful; see the notes after them.", "values": {"magnetic_order": "antiferromagnetic", "kind_of_order_is_decided_in_this_method": true, "net_moment_μB_per_formula_unit": 0.0, "site_moments_μB": {"Ti": [0.66, -0.66]}, "with_spin_orbit": {"sizes_of_spin_moments_μB": {"Ti": 0.66}}, "without_it_on_the_same_k_points": {"sizes_of_spin_moments_μB": {"Ti": 0.66}}, "list_of_orders": [{"order": "the ground state's order (spins opposed in none of the Ti–Ti pairs at 3.85 Å, all at 5.48 Å and all at 5.66 Å)", "energy_meV_per_magnetic_atom": -6.3}, {"order": "spins opposed in none of the Ti–Ti pairs at 3.85 Å, none at 5.48 Å and all at 5.66 Å", "energy_meV_per_magnetic_atom": -6.2}, {"order": "spins opposed in half of the Ti–Ti pairs at 3.85 Å, all at 5.48 Å and all at 5.66 Å", "energy_meV_per_magnetic_atom": -5.9}, {"order": "spins opposed in half of the Ti–Ti pairs at 3.85 Å, none at 5.48 Å and all at 5.66 Å", "energy_meV_per_magnetic_atom": -5.6}, {"order": "spins opposed in all of the Ti–Ti pairs at 3.85 Å, all at 5.48 Å and all at 5.66 Å", "energy_meV_per_magnetic_atom": -5.5}, {"order": "parallel spins", "energy_meV_per_magnetic_atom": 0}]}, "structure": {"cell": {"a": 5.478, "b": 7.697, "c": 5.656, "beta": 90.24}, "sites": [["Ca", "2e", 0.0143, 0.25, 0.4382], ["Ca", "2e", 0.4858, 0.25, 0.9547], ["Ti", "2a", 0, 0, 0], ["Ta", "2d", 0.5, 0, 0.5], ["O", "2e", 0.5974, 0.25, 0.5297], ["O", "2e", 0.9083, 0.25, 0.0253], ["O", "4f", 0.2117, 0.0489, 0.6964], ["O", "4f", 0.3058, 0.0507, 0.2136]], "relaxed_in": "r²SCAN+U (U = 1.4 eV on Ti)", "starting_structure": "a calculated one from the Materials Project"}, "ground_state": {"method": "r²SCAN+U", "program": "dft", "energy_above_hull_meV_per_atom": 0}, "notes_on_the_results": {"notes": ["By their coarse meshes of k-points, the list's energies can be several meV off.", "Spins are parallel out to 3.85 Å, and opposed in all of the Ti–Ti pairs at 5.48 Å and in all at 5.66 Å. The spins form alternating (1 0 −1) layers, 3.9 Å apart. The pairs that O bridges at over 140° are Ti–O–Ti at 3.85 Å (150°), all parallel.", "This is the lowest state found from 13 collinear starts. The list's distances and energies, per Ti, are from rougher runs with fewer k-points, on the structure relaxed from parallel spins. With the full k-points, and relaxed only where that promised a gain, this state lies 6.3 meV per Ti below parallel spins. Relaxing this order promised next to no gain, so its structure is the one to which the parallel start relaxed. The list leaves out further states, from −5.0 up.", "The electrons with a U may settle in several states, and this is the lowest that a search found in this cell."]}}